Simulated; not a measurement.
{"formula": "SmRh2Si2", "space_group": "I4/mmm", "property": "electric field gradients and quadrupole couplings", "method": {"name": "r²SCAN", "program": "our DFT code", "known_error": "In our tests on 74 crystals, 83 quadrupole couplings of various elements lay typically 10% from the measured ones, and within 25% four times in five, though small ones can be far off."}, "notes": ["The gradients are for atoms at rest. Vzz is the tensor's principal value of largest size.", "In our tests on five metals of lanthanides with 4f in the core, each relaxed in both codes, our DFT code's and VASP's gradients at atoms other than the lanthanide and Pt differed by up to a quarter, and small ones and their asymmetries by more.", "The remaining notes are on the crystal's structure and ground state.", "Sm is calculated as trivalent, with its 4f electrons held in the core, so their moment and levels are left out. Its PAW file is pslibrary's, regenerated with an added f projector that was set by agreement with VASP."], "caution": "Some of these results are doubtful; see the notes after them.", "values": {"sites": {"Sm": {"Vzz_1e21_V_per_m2": null}, "Rh": {"Vzz_1e21_V_per_m2": -1.98, "asymmetry": 0.0, "Vzz_axis": "along c"}, "Si": {"Vzz_1e21_V_per_m2": 1.25, "asymmetry": 0.0}}}, "structure": {"cell": {"a": 4.066, "c": 10.057}, "sites": [["Sm", "2a", 0, 0, 0], ["Rh", "4d", 0, 0.5, 0.25], ["Si", "4e", 0, 0, 0.3759]], "relaxed_in": "r²SCAN", "starting_structure": "a calculated one from the Materials Project"}, "ground_state": {"method": "r²SCAN", "program": "our DFT code", "energy_above_hull_meV_per_atom": 0, "magnetic_order_without_4f_moments": "none"}, "notes_on_the_results": {"notes": ["In 10²¹ V/m², Vzz comes out as −6.58 (asymmetry 0.00) at Sm. That isn't given as a value, since the 4f electrons are frozen as a round shell, which leaves out their own gradient.", "By Löwdin's projections, Rh's d orbitals hold 8.36 electrons, and dxy + dx²−y² − (dxz + dyz)/2 − dz² is −0.11, with z along the axis of Vzz. These counts move charge from anions to cations, so they compare only between sites with like neighbours, and to about 0.03 electron. A positive imbalance makes Vzz more positive, but uneven p orbitals, which aren't counted, often outweigh it.", "At Si, a coarser mesh of k-points may change the gradient by up to a quarter, or by 0.04 × 10²¹ V/m² where it is small."]}, "run_times": {"this_property": ["Our DFT code, r²SCAN single point with electric field gradients, 2 runs (5 atoms): 20 s (2,304 k-points) and 36 s (4,800 k-points) on 4 vCPUs (AMD EPYC).", "Our DFT code, r²SCAN single point (5 atoms, 1,125 k-points): 8 s on 4 vCPUs (AMD EPYC).", "Together these used 4.3 vCPU-minutes."]}}